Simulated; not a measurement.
{"formula": "Cs4Sr3Br10", "space_group": "I4/mmm", "property": "band gap", "method": {"name": "HSE06, without phonons or spin–orbit coupling, but for the values that name the coupling", "program": "dft"}, "notes": ["Coordinates of k are in the reciprocal axes of the conventional cell."], "structure": {"cell": {"a": 5.893, "c": 41.356}, "sites": [["Cs", "4e", 0, 0, 0.3002], ["Cs", "4e", 0, 0, 0.4309], ["Sr", "2a", 0, 0, 0], ["Sr", "4e", 0, 0, 0.1439], ["Br", "4c", 0, 0.5, 0], ["Br", "4e", 0, 0, 0.0715], ["Br", "4e", 0, 0, 0.2153], ["Br", "8g", 0, 0.5, 0.1392]], "relaxed_in": "r²SCAN+rVV10", "starting_structure": "a calculated one from the Alexandria database"}, "values": {"band_gap_eV": 5.43, "gap_type": "indirect", "valence_top_at": "zone-boundary point k = (0.5, 0.5, 0)", "conduction_bottom_at": "Γ", "least_direct_gap_eV": 5.59, "least_direct_gap_at": "Γ", "band_gap_with_spin_orbit_eV": 5.35}, "ground_state": {"method": "r²SCAN+rVV10", "program": "dft", "energy_above_hull_meV_per_atom": 42, "band_gap_eV": 4.85, "magnetic_order": "none"}, "notes_on_the_results": {"notes": ["The gap with spin–orbit coupling is HSE06's, less the 0.08 eV that the coupling takes from the gap in r²SCAN on this structure."], "on_the_method": {"known_error": "In our tests on ten ionic halides to which it gave 4 to 6 eV, HSE06 was 1.1 to 2.6 eV narrower than the measured band gap."}}, "run_times": {"this_property": ["HSE06 single point with band energies (17 atoms, 25 k-points, bands at 4 k-points): 15 s on 32 vCPUs (AMD EPYC).", "r²SCAN single point, 2 runs (17 atoms): 15 s (81 k-points) and 21 s (25 k-points) on 4 vCPUs.", "r²SCAN single point with band energies, 2 runs (17 atoms, 25 k-points): 8 s (bands at 19 k-points) and 36 s (bands at 35 k-points) on 16 vCPUs (AMD EPYC).", "r²SCAN+SOC single point with band energies (17 atoms, 25 k-points, with a search for the band edges over many further k-points): 17 s on 16 vCPUs (AMD EPYC).", "Together these used 27 vCPU-minutes.", "Of these, the runs added for a study of the band edges with spin–orbit coupling (methods run: r²SCAN, r²SCAN+SOC) used 19 vCPU-minutes.", "A calculation may also rest on runs that weren't added for it."]}}